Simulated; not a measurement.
{"formula": "Mn8N", "space_group": "I4/mmm", "property": "magnetic moments under pressure", "method": {"name": "r²SCAN, from cells of slightly less and more volume with the shape and atoms relaxed, at 0 K", "program": "dft", "known_error": "In our tests of r²SCAN on three strongly magnetic metals, the net moment's fall with pressure was within 12% of the measured one in two of them, but three times too small in YFe₂, and in 29 crystals whose d ln m/d ln V was 1 or more, another meta-GGA found no magnetic order in half, and typically differed by a factor of two in the rest."}, "notes": ["r²SCAN can give V, Cr or Mn moments that are too large, or that the real metal lacks, and may then make it far too soft. In one test, on ten metals in which a third or more of the atoms were of those elements and had at least 1 μB, three bulk moduli were 24 to 43% below the measured ones, and the rest within 18%.", "The remaining notes are on the crystal's structure and ground state.", "r²SCAN can give a metal moments that are too large, or that the real one lacks, and can choose the wrong order.", "r²SCAN's large moments on Mn made several metals' volumes over 5% too large in our tests."], "caution": "Some of these results are doubtful; see the notes after them.", "structure": {"cell": {"a": 6.128, "c": 6.517}, "sites": [["Mn", "4d", 0, 0.5, 0.25], ["Mn", "4e", 0, 0, 0.2977], ["Mn", "8h", 0.2362, 0.2362, 0], ["N", "2a", 0, 0, 0]], "relaxed_in": "r²SCAN", "starting_structure": "a guess, made by putting other elements into another crystal's structure, and relaxing or resizing it with learned potentials"}, "values": {"log_moment_slope_with_log_volume": 0.67, "hydrostatic_bulk_modulus_GPa": 86.9}, "ground_state": {"method": "r²SCAN", "program": "dft", "energy_above_hull_meV_per_atom": 14, "magnetic_order": "ferrimagnetic"}, "notes_on_the_results": {"notes": ["With 2% less and more volume (steps of 0.02 in ln V), and the shape and atoms relaxed, in the same magnetic order, the pressure changes by +1.82 and −1.66 GPa, which is a bulk modulus of 86.9 GPa. Each 1% of volume changes a by 0.36% and c by 0.27%.", "The integral of the spin density's size, which is 3.49 μB per atom, changes by −1.36% when squeezed and by +1.32% when stretched, so d ln m/d ln V is 0.67. The net moment changes by −0.050 and +0.060 μB per formula unit.", "Its elastic constants didn't settle whether the structure is mechanically stable, and these results are for it with its symmetry kept.", "The remaining notes are on the crystal's structure and ground state.", "The crystal's relaxation moved far from the starting structure.", "The crystal's relaxation began in space group Fm-3m with 9 atoms in the primitive cell, and didn't keep that symmetry.", "Against the structure on which the magnetic orders were first compared, the lowest one's relaxation strains the crystal by up to 17.3% and shifts atoms by up to 0.35 Å."]}, "run_times": {"this_property": ["r²SCAN relaxation in a fixed cell, 5 runs (9 atoms, 9×9×9 k-mesh, spin-polarised): from 11 s (1 step) to 25 s (4 steps) on 16 vCPUs (AMD EPYC), summing to 84 s."]}}